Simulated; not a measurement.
{"formula": "C9H7AgN2", "space_group": "P2_1", "property": "point defect", "of": {"defect": "H vacancy", "site": ["H", "2a", 0.4538, 0.3408, 0.7803]}, "method": {"name": "HSE06 supercell at one k-point, with the atoms held where r²SCAN+rVV10 left them after a search in PBEsol, and corrected for its size", "program": "VASP 6.6.1, with our DFT code for the band gap and the permittivities, and pydefect 0.10.1 for the correction"}, "notes": ["The remaining notes are on the crystal's structure and ground state.", "The gap in r²SCAN+rVV10 is typically 20 to 30% too narrow, by our tests."], "caution": "Some of these results are doubtful; see the notes after them.", "values": {"host_band_gap_eV": 3.77, "stable_charges": [0, -1], "transition_levels": [{"charges": "0/-1", "above_valence_band_eV": 2.91, "below_conduction_band_eV": 0.87}]}, "structure": {"cell": {"a": 9.782, "b": 6.649, "c": 12.36, "beta": 102.23}, "sites": [["Ag", "2a", 0.0096, -0.0092, 0.3781], ["Ag", "2a", 0.0511, 0.0185, 0.8836], ["C", "2a", 0.013, 0.0152, 0.1258], ["C", "2a", 0.0429, 0.0083, 0.6285], ["C", "2a", 0.1378, 0.543, 0.9105], ["C", "2a", 0.1615, 0.4717, 0.3329], ["C", "2a", 0.1748, 0.4457, 0.445], ["C", "2a", 0.1925, 0.0442, 0.6396], ["C", "2a", 0.2141, 0.6477, 0.8444], ["C", "2a", 0.2097, 0.4721, 0.0135], ["C", "2a", 0.2205, 0.9902, 0.2301], ["C", "2a", 0.2327, 0.9841, 0.1214], ["C", "2a", 0.2621, 0.1852, 0.7159], ["C", "2a", 0.2685, 0.942, 0.5725], ["C", "2a", 0.3563, 0.6834, 0.8811], ["C", "2a", 0.3511, 0.5107, 0.0507], ["C", "2a", 0.4024, 0.2287, 0.7219], ["C", "2a", 0.409, 0.9852, 0.5789], ["C", "2a", 0.4255, 0.6172, 0.9852], ["C", "2a", 0.476, 0.1305, 0.6526], ["N", "2a", 0.0244, 0.5118, 0.2871], ["N", "2a", 0.0454, 0.4695, 0.4689], ["N", "2a", 0.082, 0.01, 0.2323], ["N", "2a", 0.1019, 0.0004, 0.056], ["H", "2a", 0.1612, 0.7026, 0.7637], ["H", "2a", 0.155, 0.3825, 0.0642], ["H", "2a", 0.2049, 0.2647, 0.7689], ["H", "2a", 0.2177, 0.8254, 0.5166], ["H", "2a", 0.2384, 0.4582, 0.2825], ["H", "2a", 0.2657, 0.4117, 0.5086], ["H", "2a", 0.3, 0.9835, 0.3053], ["H", "2a", 0.3243, 0.9696, 0.0865], ["H", "2a", 0.4117, 0.7657, 0.8279], ["H", "2a", 0.4036, 0.4568, 0.1315], ["H", "2a", 0.4538, 0.3408, 0.7803], ["H", "2a", 0.4148, 0.6656, 0.343], ["H", "2a", 0.4667, 0.904, 0.5267], ["H", "2a", 0.4642, 0.1489, -0.0152]], "relaxed_in": "r²SCAN+rVV10", "starting_structure": "a measured one from the Crystallography Open Database"}, "ground_state": {"method": "r²SCAN+rVV10", "program": "our DFT code", "energy_above_hull_meV_per_atom": 214, "magnetic_order": "none"}, "notes_on_the_results": {"notes": ["Charges from +3 to −1 were calculated, in a supercell of 152 atoms whose images lie 11.8 Å apart. There, at one mean-value k-point, away from Γ, VASP relaxed ten defect structures with PBEsol, and then, with r²SCAN+rVV10, the best at each charge that the defect held. A relaxation stops, often at its first step in the second functional, once it is predicted to gain under 4 meV more in the first or 8 meV in the second, and that gain is counted. One that runs out of steps may have up to 50 meV left. The size correction (after Kumagai and Oba) uses a static permittivity of 3.1 to 3.8 by axis. Of two sites it is on the one that is lowest at a charge of +1, by 0.24 eV in PBEsol. Its other charges were started only there, and on another site its levels may differ. Of the 14 sites that H has, only three were calculated.", "VASP then ran HSE06 on two of the defect's structures and on the perfect cell, with the atoms held. Those are the states that were stable in r²SCAN or might become so, and the hybrid hasn't tested any other charge. The valence-band top is the perfect cell's highest level, moved by r²SCAN's step from its k-point to the true top, and the gap of 3.8 eV is HSE06's by our DFT code.", "As the Fermi level rises through the gap, the defect's charge goes from 0 to −1. (0/−1) lies 2.91 eV above the valence-band top and 0.87 eV below the conduction-band bottom. No positive state was found to be stable in the gap.", "Counting from the valence-band top, the study from r²SCAN+rVV10's energies, in the same gap, has (0/−1) at 2.87 eV.", "At a charge of 0, with one unpaired electron and 74% of the atoms' spin on one C, its nearest C (at first 1.08 Å away) moves about 0.05 Å outwards. At a charge of −1, its nearest C (at first 1.08 Å away) moves about 0.1 Å inwards.", "It didn't settle on every site, so a lower one may have been missed.", "HSE06 often makes so wide a gap too narrow, by a few tenths of an eV or, in the widest, by over 2 eV, so levels may lie further from one edge or both than is given, and one just inside the true gap may be missed.", "The remaining notes are on the crystal's structure and ground state.", "Its volume ends 9% smaller than in the measured structure from which it began. The calculation leaves out thermal and zero-point expansion."], "on_the_method": {"known_error": "This sort of defect wasn't checked systematically, but donors' levels deeper than 0.1 eV were 0.3 eV from measured ones on average, and anion vacancies' 0.5 eV."}}, "run_times": {"this_property": ["Our DFT code, r²SCAN single point, 2 runs (76 atoms): 14 s (18 k-points) and 25 s (48 k-points) on 16 vCPUs (AMD EPYC).", "Our DFT code, r²SCAN single point with band energies, 4 runs (76 atoms): from 16 s (30 k-points, bands at 4 k-points) to 39 s (18 k-points, bands at 38 k-points) on 16 vCPUs (AMD EPYC), summing to 1.9 min.", "Our DFT code, HSE06 single point with band energies (76 atoms, 8 k-points, bands at 2 k-points): 4.2 min on 32 vCPUs (AMD EPYC).", "Our DFT code, r²SCAN DFPT Γ-point phonons, permittivity and Born charges with their ground state (76 atoms, 18 k-points, further k-points of its own for the field's response): 7.0 min on 16 vCPUs (AMD EPYC).", "pydefect, finite-size charge corrections, 9 runs: 2 to 4 s each on 4 vCPUs (AMD EPYC), summing to 27 s.", "Its runs, timed or not, include those on the perfect crystal, and the semilocal search for the defect's structures."]}}